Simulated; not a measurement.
{"series": "CHCCHCC* → CCCHCC* + H* on CoAl(110)", "what_changes": "the layer that covers the face", "about": "These values are gathered from the members' own records, and the series may have further members that aren't given here. A pair of members is compared in the methods that have both. The methods disagree on it if two put it in opposite orders, each by more than any stated margin, and it's otherwise too close to tell if one is within that margin. Signs are counted likewise. A percentage is null where the mean size is within the margin. Agreement between methods doesn't show that they're right.", "quantities": [{"quantity": "the top above the reactants, in eV", "methods_and_checks": ["Plane-wave PAW DFT. rev-vdW-DF2 made the structures and vibrations, from starts that learned potentials proposed, and r²SCAN+rVV10, optB88-vdW and RPBE are single points on those structures. optB88-vdW is close kin to rev-vdW-DF2, so their agreement shows little. RPBE has no dispersion, so it binds large fragments too weakly, to the slab and to each other. A star marks what is adsorbed. Energies are electronic, with no zero-point energy unless they say so. PET-MAD ran with D3 dispersion. A covered cell keeps its whole layer, and no barrier to getting through that is counted. Against 15 barriers of small molecules on Ru, Rh, Ir and NiAl, derived from measurements (three are those of functionals that match molecular beams, one of them RPBE), the mean absolute error was 0.41 eV (46% of the mean size) in rev-vdW-DF2, 0.50 (55%) in r²SCAN+rVV10, 0.35 (39%) in optB88-vdW and 0.16 (18%) in RPBE. On average rev-vdW-DF2 put the 7 from the gas 0.56 eV (77%) too low, the 5 splittings on the surface 0.29 eV (31%) too low and the 3 recombinations 0.28 eV (22%) too high. In rev-vdW-DF2, 29 differences between them of over 0.2 eV (0.87 on average) were 58% off, and 86% had the right sign. So rev-vdW-DF2 missed our pass mark (0.2 eV and 25%, with differences under 50% off and 85% right in sign). RPBE met it. Trends between faces are barely tested. No measured case had a halogen, a precursor or a large ligand, or was on Mo or a silicide. That check is of clean faces. Among spectators only two values were checked, water's binding among O on Ru and CO's barrier to burning among O on Rh (with 0.44 of a layer, against the measured 0.5), and the mean absolute error was 0.18 eV (20% of the mean size) in rev-vdW-DF2, 0.33 (37%) in r²SCAN+rVV10, 0.18 (21%) in optB88-vdW and 0.27 (30%) in RPBE. These are too few for a pass."], "members": [{"member": "none", "rev-vdW-DF2": 1.04, "r²SCAN+rVV10": 1.13, "optB88-vdW": 1.06, "RPBE": 1.09}, {"member": "I*, 3 in the cell, or 3.3 a nm²", "note": "Its own record lists doubts.", "rev-vdW-DF2": 1.23, "r²SCAN+rVV10": 1.31, "optB88-vdW": 1.23, "RPBE": 1.25}, {"member": "O*, 4 in the cell, or 4.4 a nm²", "note": "Its own record lists doubts.", "rev-vdW-DF2": 0.61, "r²SCAN+rVV10": 0.62, "optB88-vdW": 0.68, "RPBE": 0.84}, {"member": "Al*, 13 in the cell, or 14.3 a nm²", "note": "Its own record lists doubts.", "rev-vdW-DF2": 1.69, "r²SCAN+rVV10": 1.78, "optB88-vdW": 1.69, "RPBE": 1.74}], "agreement": {"margin": 0.05, "all methods but RPBE": {"on_each_member's_sign": {"agree": 4, "disagree": 0}, "on_each_pair's_order": {"agree": 6, "disagree": 0}}, "all methods": {"on_each_member's_sign": {"agree": 4, "disagree": 0}, "on_each_pair's_order": {"agree": 6, "disagree": 0}}, "r²SCAN+rVV10 against rev-vdW-DF2": {"on_each_member's_sign": {"agree": 4, "disagree": 0}, "on_each_pair's_order": {"agree": 6, "disagree": 0}, "mean_difference": 0.0675, "mean_absolute_difference_as_percent_of_the_mean_size": 5.9, "mean_absolute_difference_in_changes_between_members_as_percent_of_their_mean_size": 7.3}, "optB88-vdW against rev-vdW-DF2": {"on_each_member's_sign": {"agree": 4, "disagree": 0}, "on_each_pair's_order": {"agree": 6, "disagree": 0}, "mean_difference": 0.0225, "mean_absolute_difference_as_percent_of_the_mean_size": 2.0, "mean_absolute_difference_in_changes_between_members_as_percent_of_their_mean_size": 6.7}, "RPBE against rev-vdW-DF2": {"on_each_member's_sign": {"agree": 4, "disagree": 0}, "on_each_pair's_order": {"agree": 6, "disagree": 0}, "mean_difference": 0.0875, "mean_absolute_difference_as_percent_of_the_mean_size": 7.7, "mean_absolute_difference_in_changes_between_members_as_percent_of_their_mean_size": 18.4}}}]}